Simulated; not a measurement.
{"formula": "Ge5Si11", "space_group": "P1", "property": "piezoelectric response", "method": {"name": "r²SCAN, from the Berry phases and stresses of strained cells, the Born charges and the vibrations at Γ, at 0 K", "program": "dft", "known_error": "In our tests of r²SCAN on three crystals like wurtzite, d₃₃ was 2 to 20% from the measured one, and a soft crystal's coefficients, or those whose electrons' and atoms' parts largely cancel, can be much further off."}, "notes": ["The coefficients are the independent ones of one domain, in Voigt's notation, with x along a and y in the plane of a and b. e is for a held strain, and d for a free crystal. Both change sign in the inverted crystal."], "caution": "Some of these results are doubtful; see the notes after them.", "structure": {"cell": {"a": 6.746, "b": 10.303, "c": 10.304, "alpha": 81.78, "beta": 83.73, "gamma": 70.9}, "sites": [["Ge", "1a", 0, 0, 0], ["Ge", "1a", 0.0012, 0.2508, 0.2502], ["Ge", "1a", 0.0026, 0.8747, 0.3741], ["Ge", "1a", 0.3693, 0.6746, 0.7389], ["Ge", "1a", 0.3714, 0.4253, 0.4812], ["Ge", "1a", 0.3719, 0.0438, 0.6136], ["Ge", "1a", 0.4946, 0.4347, 0.6924], ["Ge", "1a", 0.5025, 0.1852, 0.4356], ["Ge", "1a", 0.8723, 0.7317, 0.5513], ["Ge", "1a", 0.8784, 0.3564, 0.674], ["Si", "1a", 0.0007, 0.6251, 0.1264], ["Si", "1a", 0.0001, 0.375, 0.8794], ["Si", "1a", 0.3711, 0.2931, 0.8656], ["Si", "1a", 0.3738, 0.547, 0.1103], ["Si", "1a", 0.3793, 0.17, 0.2312], ["Si", "1a", 0.3799, 0.7965, 0.3584], ["Si", "1a", 0.379, 0.9192, 0.9876], ["Si", "1a", 0.4967, 0.8105, 0.562], ["Si", "1a", 0.4994, 0.3132, 0.0637], ["Si", "1a", 0.4984, 0.0608, 0.8182], ["Si", "1a", 0.5018, 0.9369, 0.188], ["Si", "1a", 0.502, 0.5654, 0.3093], ["Si", "1a", 0.5016, 0.6868, 0.9424], ["Si", "1a", 0.8707, 0.2367, 0.0467], ["Si", "1a", 0.8692, 0.9836, 0.7971], ["Si", "1a", 0.8729, 0.8577, 0.1716], ["Si", "1a", 0.8732, 0.4874, 0.2966], ["Si", "1a", 0.874, 0.608, 0.9261], ["Si", "1a", 0.878, 0.1089, 0.4239], ["Si", "1a", 0.9922, 0.7503, 0.7564], ["Si", "1a", 0.9958, 0.4991, 0.4983], ["Si", "1a", 0.9956, 0.1209, 0.6269]], "relaxed_in": "r²SCAN", "starting_structure": "a calculated one from the Open Quantum Materials Database"}, "values": {"largest_longitudinal_e_C_per_m2": 0.0, "largest_longitudinal_d_pC_per_N": 0.0, "largest_shear_d_pC_per_N": 0.0, "size_of_hydrostatic_d_pC_per_N": 0.0, "largest_longitudinal_g_mV_m_per_N": 0.2, "largest_thickness_coupling_k2_percent": 0.0, "largest_shear_thickness_coupling_k2_percent": 0.0, "largest_clamped_film_e31f_C_per_m2": 0.0, "largest_harvesting_figure_GPa": 0.0, "e_C_per_m2": {"e11": 0.0, "e12": 0.0, "e13": 0.0, "e14": 0.0, "e15": 0.0, "e16": 0.0, "e21": 0.0, "e22": 0.0, "e23": 0.0, "e24": 0.0, "e25": 0.0, "e26": 0.0, "e31": 0.0, "e32": 0.0, "e33": 0.0, "e34": 0.0, "e35": 0.0, "e36": 0.0}, "d_pC_per_N": {"d11": 0.0, "d12": 0.0, "d13": 0.0, "d14": 0.0, "d15": 0.0, "d16": 0.0, "d21": 0.0, "d22": 0.0, "d23": 0.0, "d24": 0.0, "d25": 0.0, "d26": 0.0, "d31": 0.0, "d32": 0.0, "d33": 0.0, "d34": 0.0, "d35": 0.0, "d36": 0.0}}, "ground_state": {"method": "r²SCAN", "program": "dft", "energy_above_hull_meV_per_atom": 7, "magnetic_order": "none"}, "notes_on_the_results": {"notes": ["Elastic constants, with the atoms free and no field: C₁₁ = 184, C₁₂ = 37.7, C₁₃ = 46.2, C₂₂ = 191, C₂₃ = 39.7, C₃₃ = 182, C₄₄ = 61.9, C₅₅ = 68.4 and C₆₆ = 59.7 GPa, among others.", "The longitudinal e is largest in size along (x, y, z) = (0.66, 0.11, 0.74), at 0.00 C/m². Of that, 0.00 comes from the electrons with the atoms held, and 0.00 from the atoms' shifts.", "A plate's most nearly longitudinal thickness vibration has a coupling k² of under 0.1%, however the plate is cut. A shear thickness vibration's k² is under 0.1% in any cut.", "In a film that its substrate holds in the plane, the transverse coefficient e₃₁,f, which is the charge on its faces for a stretch in the plane, is up to 0.00 C/m² in size, with the film's normal along (x, y, z) = (0.36, −0.15, 0.92). The harvesting figure e₃₁,f²/ε is under 0.1 GPa.", "In size, the largest longitudinal d is 0.0 pC/N, along (x, y, z) = (0.74, 0.11, 0.67). The largest voltage coefficient g of a plate with electrodes on its faces, which is d over the free crystal's permittivity, both along its normal, is 0.2 mV m/N, along (x, y, z) = (0.74, 0.11, 0.66). The largest shear coefficient of any cut is 0.0 pC/N in size, with the field along (x, y, z) = (0.36, −0.84, 0.41), and the shear in a plane that contains the field. The hydrostatic coefficient, which is the polarisation that an equal pressure on all sides gives, is 0.0 pC/N in size.", "No total e here reaches 0.1 C/m², and two programs' values can differ by 0.02 C/m², so e and the figures that follow from it are rough.", "A run warned that its k-mesh is coarse for the Berry phase, since the states at two neighbouring points overlap by only 0.74. So e and the figures that follow from it may be off, by an amount that we haven't tested.", "The remaining notes are on the crystal's structure and ground state.", "At its size, the gap in r²SCAN is typically 20 to 40% too narrow, by our tests, and can be under half the real one."]}, "run_times": {"this_property": ["r²SCAN DFPT Γ-point phonons, permittivity and Born charges with their ground state (32 atoms, 40 k-points, 105-point k-mesh for the density and further k-points of its own for the field's response): 24 min on 16 vCPUs (AMD EPYC).", "r²SCAN single point with Berry-phase polarisation, 13 runs (32 atoms, 80 k-points): 29 s to 3.9 min each on 16 vCPUs, summing to 17 min.", "Together these used 11 vCPU-hours."]}}